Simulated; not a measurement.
{"material": "amorphous Ti₀.₆Ca₀.₄O₁.₆ on monolayer WSe₂", "family": "amorphous insulators on monolayer channels", "design": {"channel": "WSe2", "host": "Ti", "guest": "Ca", "share": 0.4, "nitrogen": 0}, "what": "one periodic stack of amorphous Ti₀.₆Ca₀.₄O₁.₆ and monolayer WSe₂, with two interfaces", "formula": "Ca20Ti30W12H8O84Se24", "method": "A stack is periodic, with one perfect trigonal prismatic sheet of 12 formula units between the two faces of a film of the insulator. The film was melted and quenched alone by the learned potential PET-MAD, with every mass set to 25 u, and four hydrogens on each face, which extra anions balance (two H₂O in an oxide). Restraints kept it within 21 Å, the anions apart, and each hydrogen on an anion near its face. That potential, with D3's dispersion, laid the sheet on the film and set the stack's height. Then r²SCAN+rVV10 relaxed its atoms for up to about eight steps at Γ, and r²SCAN at one other k-point lined up the sheet and the film's middle by the potentials at their atoms. The insulator's edges are medians over 6 cells of the glass alone, which PET-MAD quenched and r²SCAN relaxed. They are from PBE0 with 1/ε∞ of exact exchange, in one snapshot of PET-MAD's zero-point and 300 K vibrations. The sheet is cut from the 2H crystal, as r²SCAN+rVV10 relaxes that. Its edges are the free sheet's in HSE06, each moved as spin–orbit coupling moves r²SCAN's. The code is our DFT code, but for the crystal, the spin–orbit shifts and the glass's ε∞, which are VASP's.", "check_against_measurements": {"summary": "This method failed its check, against 20 barriers for holes by photoemission on MoS₂ and WS₂ of one or more layers. A change of insulator was 1.31 eV off (root mean square), where 0.5 was allowed and predicting no change gives 1.28. The values were 1.0 eV off, and the worst, one each of TiO₂ and ZnO, 2.5 eV. Three changes of channel on silica were 0.95 eV off, against 0.57. Six conduction edges by internal photoemission were from 0.4 eV too low to 1.4 eV too high. These figures are from before hydrogen was tethered to the anions in the melt. The channel's gap, which the barrier for electrons subtracts, is unchecked, as are the density, the permittivity and the bonds.", "properties": {}}, "caveats": ["The barriers rest on the dipoles of the film's faces, which the potential and the assumed amount of hydrogen set, and the standard errors leave that out. The potential feels no long-range field, and nothing keeps a film unpolarised. So a stack's barriers are for the film's middle, between faces whose own can differ by 2 eV. An insulator that is grown on a sheet may meet it quite differently, and its screening of the sheet's gap isn't included.", "A stack has a gap if r²SCAN gives it over 0.3 eV at its one k-point. The others are averaged in, and the mean is unsound if they are the majority.", "By our own rule, a cell is partly crystallised if its cations' strongest Bragg peak is over half a perfect crystal's. Glassy ones have 0.15 to 0.4 of it, and some lie between.", "The hybrid's gaps of these glasses can miss those of real films by about 2 eV either way. Silica's is 9.9 eV against a measured 8.9 (Afanas'ev and Stesmans, 2000).", "The quick quench leaves defects in some films, such as molecules of water, or silicon with under four anions."], "this_stack": {"electron_barrier_ev": 1.186, "hole_barrier_ev": 2.539, "r2scan_gap_at_one_k_point_ev": 2.217}, "mean_of_all_stacks": {"electron_barrier_ev": 1.178, "hole_barrier_ev": 2.547, "percent_with_a_gap": 100.0}, "partly_crystallised": false, "strongest_bragg_peak_of_the_cations": 0.278, "closest_pair_across_without_hydrogen": {"atoms": "Se–O", "angstrom": 2.9}, "hydrogens_on_no_anion": 0, "quench_ps": 15.0, "structure_from_learned_potential": {"lattice_angstrom": [[11.424, 0.0, 0.0], [-5.712, 9.894, 0.0], [0.0, 0.0, 26.104]], "sites_fractional": [["W", 0.1768, 0.6739, 0.0634], ["Se", 0.8438, 0.3413, 0.999], ["Se", 0.8426, 0.3393, 0.1264], ["W", 0.3434, 0.0059, 0.0635], ["Se", 0.0102, 0.6736, 0.9996], ["Se", 0.0097, 0.6732, 0.1272], ["W", 0.1766, 0.1736, 0.0639], ["Se", 0.8448, 0.8398, 0.9992], ["Se", 0.8443, 0.8417, 0.1264], ["W", 0.3418, 0.5049, 0.063], ["Se", 0.0117, 0.1744, 0.9992], ["Se", 0.0088, 0.1746, 0.1265], ["W", 0.5093, 0.8414, 0.0632], ["Se", 0.1772, 0.5076, 0.9993], ["Se", 0.1767, 0.5068, 0.1267], ["W", 0.51, 0.3402, 0.0634], ["Se", 0.1772, 0.0072, 0.0001], ["Se", 0.1767, 0.0065, 0.1275], ["W", 0.679, 0.6734, 0.0632], ["Se", 0.3424, 0.3381, 0.0001], ["Se", 0.3436, 0.3408, 0.1273], ["W", 0.8446, 0.0075, 0.0623], ["Se", 0.5112, 0.6753, 0.0011], ["Se", 0.5104, 0.6726, 0.1253], ["W", 0.6771, 0.1743, 0.0623], ["Se", 0.3431, 0.8402, 0.9995], ["Se", 0.3436, 0.84, 0.1272], ["W", 0.8432, 0.507, 0.0633], ["Se", 0.5088, 0.173, 0.9994], ["Se", 0.511, 0.1733, 0.1265], ["W", 0.0107, 0.84, 0.0634], ["Se", 0.6765, 0.5064, 0.9995], ["Se", 0.6768, 0.5068, 0.1271], ["W", 0.0099, 0.3411, 0.0627], ["Se", 0.6764, 0.0065, 0.9989], ["Se", 0.6781, 0.0079, 0.1253], ["O", 0.3481, 0.4989, 0.3956], ["Ca", 0.9395, 0.1219, 0.6895], ["Ti", 0.7025, 0.7493, 0.2615], ["O", 0.4375, 0.9787, 0.7275], ["Ti", 0.1055, 0.2335, 0.2953], ["Ca", 0.7491, 0.8566, 0.3693], ["Ca", 0.2118, 0.3319, 0.5115], ["Ti", 0.1015, 0.9074, 0.643], ["Ca", 0.877, 0.1839, 0.3912], ["Ti", 0.2785, 0.4664, 0.6445], ["O", 0.557, 0.7799, 0.7166], ["O", 0.9065, 0.3111, 0.7807], ["O", 0.6639, 0.4468, 0.3192], ["O", 0.7859, 0.9841, 0.444], ["O", 0.4298, 0.5319, 0.4977], ["O", 0.0642, 0.1205, 0.2432], ["O", 0.4473, 0.0591, 0.4757], ["O", 0.2387, 0.5923, 0.6142], ["Ti", 0.8331, 0.787, 0.6933], ["O", 0.0577, 0.6937, 0.4122], ["O", 0.5345, 0.1835, 0.6643], ["O", 0.3618, 0.5112, 0.7064], ["O", 0.3656, 0.3229, 0.809], ["O", 0.9295, 0.2321, 0.2979], ["Ca", 0.4498, 0.2728, 0.6059], ["O", 0.2723, 0.6802, 0.7292], ["O", 0.2282, 0.0171, 0.7512], ["O", 0.1613, 0.4223, 0.2842], ["O", 0.6535, 0.988, 0.5323], ["O", 0.2741, 0.2245, 0.4341], ["O", 0.393, 0.6969, 0.2331], ["O", 0.5842, 0.3323, 0.4107], ["O", 0.8041, 0.2336, 0.6758], ["Ti", 0.4835, 0.988, 0.5303], ["Ca", 0.5687, 0.5317, 0.3802], ["Ca", 0.3604, 0.1666, 0.3613], ["Ti", 0.8484, 0.1796, 0.5259], ["O", 0.1103, 0.3406, 0.6578], ["O", 0.7257, 0.3893, 0.7361], ["O", 0.3309, 0.9541, 0.8352], ["O", 0.0918, 0.7518, 0.7795], ["O", 0.814, 0.8405, 0.7544], ["Ti", 0.6751, 0.8732, 0.5919], ["O", 0.6497, 0.9928, 0.3463], ["Ca", 0.0146, 0.9046, 0.2505], ["Ti", 0.6619, 0.1608, 0.6296], ["O", 0.5145, 0.714, 0.5983], ["O", 0.9168, 0.4656, 0.2497], ["O", 0.373, 0.2429, 0.7129], ["Ti", 0.3585, 0.0756, 0.6966], ["Ti", 0.3801, 0.6419, 0.4418], ["O", 0.715, 0.6, 0.6931], ["O", 0.144, 0.1019, 0.529], ["Ca", 0.2232, 0.0143, 0.4663], ["O", 0.2229, 0.8486, 0.6702], ["Ti", 0.0041, 0.4254, 0.3009], ["O", 0.583, 0.6758, 0.3155], ["O", 0.3615, 0.4195, 0.5933], ["Ti", 0.5402, 0.0072, 0.3018], ["O", 0.061, 0.831, 0.8768], ["Ti", 0.2345, 0.1853, 0.7679], ["O", 0.618, 0.146, 0.8015], ["O", 0.8059, 0.2477, 0.4693], ["Ti", 0.5226, 0.5718, 0.554], ["Ca", 0.0085, 0.4734, 0.4648], ["O", 0.7514, 0.0523, 0.7438], ["O", 0.0179, 0.3135, 0.5374], ["O", 0.5116, 0.8406, 0.8032], ["Ca", 0.4125, 0.8148, 0.6591], ["O", 0.6253, 0.0756, 0.2383], ["O", 0.8039, 0.4641, 0.6263], ["Ti", 0.6764, 0.3277, 0.3554], ["O", 0.8369, 0.9056, 0.2908], ["O", 0.8354, 0.5468, 0.4785], ["Ca", 0.1151, 0.4259, 0.7506], ["O", 0.4371, 0.5063, 0.9037], ["Ca", 0.9778, 0.4122, 0.6154], ["O", 0.3733, 0.8697, 0.3142], ["Ti", 0.393, 0.4827, 0.8357], ["O", 0.0032, 0.8488, 0.5824], ["Ti", 0.186, 0.7861, 0.3544], ["O", 0.236, 0.5891, 0.4937], ["Ti", 0.4748, 0.9809, 0.795], ["O", 0.0505, 0.1562, 0.3614], ["O", 0.3272, 0.8514, 0.5613], ["O", 0.8615, 0.3803, 0.3569], ["O", 0.6522, 0.8331, 0.2165], ["O", 0.28, 0.5314, 0.8114], ["O", 0.1095, 0.2191, 0.7491], ["O", 0.3219, 0.7175, 0.3959], ["O", 0.1111, 0.599, 0.3263], ["O", 0.534, 0.145, 0.5664], ["O", 0.5403, 0.1534, 0.3314], ["O", 0.8076, 0.687, 0.386], ["O", 0.2709, 0.9509, 0.3908], ["O", 0.8236, 0.6969, 0.242], ["O", 0.0092, 0.9662, 0.6783], ["Ca", 0.8469, 0.6164, 0.5627], ["O", 0.6055, 0.4714, 0.5554], ["Ti", 0.6984, 0.9022, 0.777], ["O", 0.0902, 0.3361, 0.4324], ["Ca", 0.548, 0.4387, 0.7442], ["O", 0.2646, 0.0681, 0.635], ["Ti", 0.16, 0.9062, 0.8185], ["Ca", 0.3432, 0.621, 0.3181], ["Ti", 0.1275, 0.7088, 0.7178], ["O", 0.0433, 0.5991, 0.5527], ["O", 0.7888, 0.9695, 0.8388], ["O", 0.0884, 0.8212, 0.3114], ["Ca", 0.4641, 0.9425, 0.4084], ["O", 0.7858, 0.2458, 0.575], ["Ti", 0.9835, 0.9608, 0.5356], ["Ca", 0.8835, 0.6146, 0.3091], ["Ca", 0.8224, 0.0571, 0.2395], ["Ca", 0.6469, 0.314, 0.4926], ["O", 0.692, 0.7611, 0.5323], ["O", 0.2804, 0.2929, 0.3268], ["Ti", 0.4247, 0.666, 0.7556], ["Ti", 0.2073, 0.3054, 0.3948], ["O", 0.6154, 0.9825, 0.6285], ["O", 0.7708, 0.8528, 0.6417], ["O", 0.967, 0.7276, 0.6815], ["Ti", 0.6518, 0.8536, 0.4796], ["Ti", 0.2193, 0.6656, 0.553], ["O", 0.0062, 0.5306, 0.7009], ["Ti", 0.7562, 0.2377, 0.751], ["O", 0.1249, 0.0609, 0.827], ["O", 0.9788, 0.8603, 0.4768], ["O", 0.5293, 0.5999, 0.7937], ["O", 0.5788, 0.7221, 0.4277], ["Ti", 0.9139, 0.6975, 0.4384], ["O", 0.4733, 0.8289, 0.4782], ["O", 0.8764, 0.0281, 0.5577], ["Ti", 0.8309, 0.522, 0.6892], ["H", 0.3493, 0.631, 0.2064], ["H", 0.95, 0.5028, 0.2162], ["H", 0.5858, 0.0994, 0.2104], ["H", 0.4917, 0.7534, 0.2232], ["H", 0.0266, 0.8752, 0.8983], ["H", 0.0325, 0.042, 0.8295], ["H", 0.4472, 0.5845, 0.9216], ["H", 0.8005, 0.0556, 0.8492]]}, "structure_after_r2scan": {"lattice_angstrom": [[11.424, 0.0, 0.0], [-5.712, 9.894, 0.0], [0.0, 0.0, 26.104]], "sites_fractional": [["W", 0.1923, 0.6836, 0.0613], ["Se", 0.858, 0.3507, 0.9966], ["Se", 0.8582, 0.3492, 0.1248], ["W", 0.3575, 0.0154, 0.0616], ["Se", 0.025, 0.683, 0.9974], ["Se", 0.025, 0.6826, 0.1254], ["W", 0.1916, 0.1825, 0.062], ["Se", 0.8591, 0.8492, 0.9971], ["Se", 0.8593, 0.8511, 0.1253], ["W", 0.3572, 0.5145, 0.0609], ["Se", 0.0263, 0.1835, 0.997], ["Se", 0.0236, 0.184, 0.1248], ["W", 0.5248, 0.8511, 0.0618], ["Se", 0.1921, 0.5171, 0.9968], ["Se", 0.191, 0.5157, 0.1249], ["W", 0.5248, 0.3503, 0.0617], ["Se", 0.1917, 0.0165, 0.9976], ["Se", 0.1911, 0.0157, 0.1261], ["W", 0.6935, 0.683, 0.0617], ["Se", 0.3572, 0.3474, 0.9977], ["Se", 0.358, 0.3499, 0.1259], ["W", 0.8587, 0.0165, 0.0605], ["Se", 0.5267, 0.6855, 0.999], ["Se", 0.5244, 0.6812, 0.1241], ["W", 0.6923, 0.1837, 0.0606], ["Se", 0.3583, 0.8502, 0.9972], ["Se", 0.3581, 0.8498, 0.1259], ["W", 0.8574, 0.5162, 0.0614], ["Se", 0.5239, 0.183, 0.9975], ["Se", 0.5255, 0.1829, 0.1251], ["W", 0.0254, 0.8499, 0.0614], ["Se", 0.6909, 0.5161, 0.9973], ["Se", 0.6918, 0.5164, 0.126], ["W", 0.0245, 0.3503, 0.0606], ["Se", 0.6912, 0.0162, 0.9968], ["Se", 0.6932, 0.0176, 0.1243], ["O", 0.3464, 0.4963, 0.3963], ["Ca", 0.9325, 0.1182, 0.6885], ["Ti", 0.7036, 0.7461, 0.262], ["O", 0.4346, 0.9778, 0.7274], ["Ti", 0.106, 0.232, 0.296], ["Ca", 0.747, 0.8525, 0.3697], ["Ca", 0.2092, 0.3299, 0.512], ["Ti", 0.0957, 0.9045, 0.6447], ["Ca", 0.8761, 0.18, 0.3919], ["Ti", 0.2715, 0.4628, 0.6439], ["O", 0.5517, 0.777, 0.7176], ["O", 0.9001, 0.3098, 0.7809], ["O", 0.6629, 0.4422, 0.32], ["O", 0.7844, 0.9805, 0.4443], ["O", 0.4251, 0.5314, 0.4989], ["O", 0.063, 0.1178, 0.2442], ["O", 0.4486, 0.0576, 0.4753], ["O", 0.235, 0.591, 0.6139], ["Ti", 0.8274, 0.7861, 0.694], ["O", 0.0553, 0.6909, 0.4131], ["O", 0.5289, 0.1845, 0.6638], ["O", 0.3532, 0.5103, 0.706], ["O", 0.3567, 0.3191, 0.8103], ["O", 0.9292, 0.229, 0.2994], ["Ca", 0.44, 0.2667, 0.6045], ["O", 0.2672, 0.6808, 0.7309], ["O", 0.2269, 0.0166, 0.7525], ["O", 0.1612, 0.4204, 0.2857], ["O", 0.6514, 0.9859, 0.5323], ["O", 0.2723, 0.2199, 0.4351], ["O", 0.3958, 0.6955, 0.2334], ["O", 0.5834, 0.3297, 0.4116], ["O", 0.796, 0.2294, 0.6766], ["Ti", 0.4809, 0.9848, 0.5302], ["Ca", 0.567, 0.5278, 0.3803], ["Ca", 0.3596, 0.1627, 0.3625], ["Ti", 0.8469, 0.1783, 0.5267], ["O", 0.1029, 0.3372, 0.6572], ["O", 0.721, 0.3884, 0.7359], ["O", 0.3242, 0.9472, 0.8356], ["O", 0.0815, 0.7499, 0.7796], ["O", 0.8058, 0.8328, 0.7559], ["Ti", 0.6709, 0.8728, 0.5929], ["O", 0.6497, 0.9895, 0.3463], ["Ca", 0.0138, 0.9016, 0.2517], ["Ti", 0.6555, 0.1597, 0.6295], ["O", 0.513, 0.7126, 0.6], ["O", 0.914, 0.4604, 0.2516], ["O", 0.3682, 0.2422, 0.7142], ["Ti", 0.3544, 0.0757, 0.6976], ["Ti", 0.3782, 0.6397, 0.4423], ["O", 0.7085, 0.5988, 0.6917], ["O", 0.1438, 0.0997, 0.5302], ["Ca", 0.2221, 0.0094, 0.4676], ["O", 0.2167, 0.8446, 0.6707], ["Ti", 0.0035, 0.4221, 0.3023], ["O", 0.5823, 0.6732, 0.3159], ["O", 0.3569, 0.4171, 0.5935], ["Ti", 0.5398, 0.0046, 0.3022], ["O", 0.0553, 0.8343, 0.8777], ["Ti", 0.2273, 0.1835, 0.7681], ["O", 0.611, 0.1449, 0.802], ["O", 0.8038, 0.2444, 0.4697], ["Ti", 0.5191, 0.5704, 0.5552], ["Ca", 0.0053, 0.4709, 0.4633], ["O", 0.747, 0.049, 0.7448], ["O", 0.0159, 0.3132, 0.5381], ["O", 0.5069, 0.8392, 0.8038], ["Ca", 0.4067, 0.8121, 0.6602], ["O", 0.6268, 0.074, 0.239], ["O", 0.8009, 0.4633, 0.6261], ["Ti", 0.6758, 0.324, 0.3566], ["O", 0.8367, 0.9022, 0.292], ["O", 0.8321, 0.543, 0.4788], ["Ca", 0.1084, 0.4233, 0.7496], ["O", 0.4279, 0.5186, 0.9037], ["Ca", 0.9741, 0.4124, 0.6151], ["O", 0.3731, 0.8677, 0.3152], ["Ti", 0.3846, 0.4804, 0.836], ["O", 0.9958, 0.8468, 0.5843], ["Ti", 0.1855, 0.7832, 0.3555], ["O", 0.2311, 0.5874, 0.493], ["Ti", 0.4692, 0.9786, 0.7952], ["O", 0.0498, 0.1533, 0.3622], ["O", 0.3203, 0.8494, 0.5596], ["O", 0.8611, 0.3781, 0.3593], ["O", 0.6582, 0.8319, 0.2161], ["O", 0.2716, 0.5274, 0.8107], ["O", 0.1043, 0.2188, 0.7478], ["O", 0.3206, 0.7156, 0.3961], ["O", 0.1093, 0.596, 0.3277], ["O", 0.5302, 0.143, 0.5661], ["O", 0.5385, 0.1484, 0.3334], ["O", 0.8055, 0.6837, 0.3867], ["O", 0.2701, 0.9479, 0.3923], ["O", 0.826, 0.6947, 0.2437], ["O", 0.0053, 0.9642, 0.6809], ["Ca", 0.8427, 0.6152, 0.5623], ["O", 0.601, 0.4695, 0.5561], ["Ti", 0.6925, 0.8984, 0.7777], ["O", 0.0883, 0.332, 0.4334], ["Ca", 0.5435, 0.4379, 0.7441], ["O", 0.2588, 0.0657, 0.6363], ["Ti", 0.1542, 0.9036, 0.8191], ["Ca", 0.3423, 0.6187, 0.3183], ["Ti", 0.1213, 0.7065, 0.7187], ["O", 0.0389, 0.5974, 0.5528], ["O", 0.7809, 0.9608, 0.8406], ["O", 0.0877, 0.8186, 0.3126], ["Ca", 0.4641, 0.9404, 0.408], ["O", 0.7823, 0.2436, 0.5755], ["Ti", 0.9819, 0.9595, 0.5364], ["Ca", 0.8838, 0.6098, 0.3106], ["Ca", 0.822, 0.0539, 0.2408], ["Ca", 0.6453, 0.3101, 0.4932], ["O", 0.6881, 0.7585, 0.5338], ["O", 0.2808, 0.29, 0.328], ["Ti", 0.4182, 0.6629, 0.7562], ["Ti", 0.2057, 0.3014, 0.3956], ["O", 0.6052, 0.9802, 0.6277], ["O", 0.7677, 0.8629, 0.6449], ["O", 0.9601, 0.7253, 0.6824], ["Ti", 0.6498, 0.8511, 0.4803], ["Ti", 0.2144, 0.6633, 0.5523], ["O", 0.0016, 0.529, 0.7005], ["Ti", 0.7493, 0.235, 0.7513], ["O", 0.1138, 0.0549, 0.8241], ["O", 0.9761, 0.8556, 0.4784], ["O", 0.5217, 0.5959, 0.794], ["O", 0.5763, 0.7196, 0.4282], ["Ti", 0.9111, 0.6939, 0.4392], ["O", 0.471, 0.8261, 0.4788], ["O", 0.8743, 0.0268, 0.5581], ["Ti", 0.8262, 0.5215, 0.689], ["H", 0.348, 0.6331, 0.206], ["H", 0.9363, 0.494, 0.2171], ["H", 0.5887, 0.0933, 0.2094], ["H", 0.4937, 0.7502, 0.2228], ["H", 0.982, 0.8457, 0.8898], ["H", 0.0275, 0.0431, 0.8348], ["H", 0.4506, 0.6077, 0.9153], ["H", 0.7961, 0.0484, 0.8509]]}, "definitions": "The barrier for holes is the channel's valence edge less the insulator's, and that for electrons is the insulator's conduction edge less the channel's. By our own rule, the glass's valence edge passes over one filled level for every 20 anions, which in oxides usually puts it 0.2 to 0.7 eV under the highest, and with nitrogen can put it further. Its conduction edge passes over up to as many empty levels that are spread over fewer than ten atoms.", "run_times": ["r²SCAN and HSE06 on the channel in our DFT code, 2 runs (3 to 12 atoms): 24 to 45 s each on 16 vCPUs (AMD EPYC, Intel Xeon).", "melt, quench and vibrations of the glass with PET-MAD, 6 runs (104 atoms): 1,650 to 1,858 s each on 4 vCPUs (AMD EPYC).", "r²SCAN relaxation of the glass in our DFT code, 6 runs (104 atoms): 216 to 1,390 s each on 16 vCPUs (AMD EPYC, Intel Xeon).", "levels of the glass in our DFT code, once with HSE06 and twice with dielectric-dependent PBE0, 6 runs (104 atoms): 281 to 527 s each on 16 vCPUs (AMD EPYC, Intel Xeon).", "melt and quench of the film with PET-MAD, 16 runs (142 atoms): 1,912 to 2,545 s each on 4 vCPUs (AMD EPYC).", "relaxation of the sheet on the film with PET-MAD and D3, 16 runs (178 atoms): 501 to 804 s each on 4 vCPUs (AMD EPYC).", "r²SCAN+rVV10 relaxation of the stack in our DFT code, 16 runs (178 atoms): 92 to 715 s each on 16 vCPUs (AMD EPYC, Intel Xeon)."]}